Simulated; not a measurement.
{"formula": "Ba3ScAl2O8", "space_group": "C2/m", "property": "relaxed structure and formation energy", "method": {"name": "r²SCAN", "program": "dft", "known_error": "On oxides and halides in our tests, it missed measured formation enthalpies by 0.07 eV per atom and volumes by 1% on average. Its competing phases and elements may have used any of our builds. Put on one zero, their energies agreed within 0.13 meV per atom in nine of ten, but about one magnetic run in fifty ended in another state."}, "notes": ["A learned potential took the relaxation's first steps, and DFT finished it. No distortion of lower symmetry was looked for, except any that an order of spins or orbitals brings, so the crystal may be unstable against one.", "The hull is built from a list of measured and predicted phases of these elements, in the same method. Most of those were relaxed by a learned potential and then loosely by DFT, which in a few left the potential's cell as it was.", "In our tests the cohesive energies of 22 transition metals missed by 0.4 eV per atom on average, and a compound carries its elements' errors in proportion.", "A label such as Ba1 counts that element's sites, in the structure's order.", "The formation energy is relative to bcc Ba, hcp Sc (ferromagnetic in r²SCAN, unlike the real metal; the moments lower that metal by about 40 meV per Sc atom), fcc Al and O₂ molecules.", "Our list of phases has no other structure of this formula, so none was compared.", "Where the moments lie on non-metals, the gap in r²SCAN can be far narrower than a hybrid functional's.", "r²SCAN can choose the wrong magnetic order, or give one to a crystal that really has none."], "caution": "Some of these results are doubtful; see the notes after them.", "structure": {"cell": {"a": 9.98, "b": 5.725, "c": 7.374, "beta": 93.5}, "sites": [["Ba", "2a", 0, 0, 0], ["Ba", "4i", 0.3313, 0, 0.335], ["Sc", "2c", 0, 0, 0.5], ["Al", "4i", 0.3423, 0, 0.7621], ["O", "4i", 0.1688, 0, 0.701], ["O", "4i", 0.3797, 0, 0.9986], ["O", "8j", 0.0884, 0.2524, 0.3383]], "relaxed_in": "r²SCAN", "before_relaxation": {"source": "a calculated one from the Alexandria database", "space_group": "P-3m1", "cell": {"a": 5.809, "c": 7.502}, "sites": [["Ba", "1a", 0, 0, 0], ["Ba", "2d", "1/3", "2/3", 0.334], ["Sc", "1b", 0, 0, 0.5], ["Al", "2d", "1/3", "2/3", 0.7619], ["O", "2d", "1/3", "2/3", 0.9947], ["O", "6i", 0.1693, 0.8307, 0.6714]]}}, "values": {"formation_energy_eV_per_atom": -3.16, "energy_above_hull_meV_per_atom": 53, "cohesive_energy_eV_per_atom": 6.02, "band_gap_eV": 1.0, "gap_is_direct": false, "least_direct_gap_eV": 1.14, "density_g_per_cm3": 5.05, "volume_Å3_per_atom": 15.02, "magnetic_order": "ferromagnetic", "kind_of_order_is_decided_in_this_method": false, "net_moment_μB_per_formula_unit": 1.0, "dimensions_of_bonding": 3, "is_polar": false, "nearest_neighbours_Å": {"Al–O": 1.76, "Sc–O": 2.1, "Ba–O": 2.56}, "neighbours": {"Ba1": "10 O (2 at 2.86, 4 at 2.97 and 4 at 3.10 Å)", "Ba2": "9 O at 2.56 to 2.93 Å [1 more O at 3.23 Å]", "Sc": "6 O (4 at 2.10 and 2 at 2.17 Å) [ScO₆ octahedron, angles 87 to 93°]", "Al": "4 O at 1.76 Å [AlO₄ tetrahedron, angles 107 to 113°]", "O1": "1 Al at 1.76 Å, 1 Sc at 2.17 Å (Al–O–Sc 152°) and 3 Ba (1 at 2.86 and 2 at 2.87 Å)", "O2": "1 Al at 1.76 Å and 3 Ba (1 at 2.56 and 2 at 3.10 Å)", "O3": "1 Al at 1.76 Å, 1 Sc at 2.10 Å (Al–O–Sc 169°) and 4 Ba at 2.82 to 2.97 Å"}, "shortest_distances_of_other_pairs_Å": {"Ba–Al": 3.14, "Ba–Sc": 3.5, "Sc–Al": 3.82}, "lowest_mixture_of_other_formulas": [{"formula": "Ba6Sc2Al4O15", "space_group": "P2/c", "share_of_atoms": 0.482, "formation_energy_eV_per_atom": -3.318, "structure_is_by_analogy": true}, {"formula": "BaAl2O4", "space_group": "P6_3", "share_of_atoms": 0.208, "formation_energy_eV_per_atom": -3.326, "structure_is_from": "the Materials Project"}, {"formula": "Ba7Sc6Al2O19", "space_group": "P6_3/mmc", "share_of_atoms": 0.202, "formation_energy_eV_per_atom": -3.445, "structure_is_from": "the Materials Project"}, {"formula": "BaO2", "space_group": "I4/mmm", "share_of_atoms": 0.107, "formation_energy_eV_per_atom": -2.087, "structure_is_from": "the Materials Project"}], "energy_above_that_mixture_meV_per_atom": 53}, "notes_on_the_results": {"notes": ["The crystal's relaxation began in space group P-3m1 with 14 atoms in the primitive cell, and didn't keep that symmetry.", "Through its 10 O, Ba1 shares faces with 4 Ba and 2 Sc, edges with 4 Ba and 4 Al, and corners with 4 Ba and 2 Al. Through its 9 O, Ba2 shares faces with 3 Ba and 2 Sc, edges with 3 Ba, 1 Sc and 4 Al, and corners with 8 Ba and 1 Al. Through its 6 O, Sc shares faces with 6 Ba, edges with 2 Ba, and corners with 6 Al. Through its 4 O, Al shares edges with 6 Ba, and corners with 2 Ba and 3 Sc.", "The magnetic order is undecided, since the lowest states are too close to rank with confidence.", "The band gap is indirect, from Γ to the zone-boundary point k = (1, 0, −0.5). Both edges of the gap belong to the minority spin. The least direct gap within one spin lies at a point near k = (0.76, 0, −0.23). Here k is in the reciprocal axes of the conventional cell."]}, "run_times": {"relaxation_and_ground_state": ["The learned potential PET-MAD, first guess at the structure, which DFT may not use (14 atoms): 13 s on 4 vCPUs (AMD EPYC).", "r²SCAN single point, 5 runs (14 atoms): from 7 s (100 k-points, light settings) to 18 s (100 k-points, spin-polarised, light settings) on 4 vCPUs (AMD EPYC), summing to 64 s.", "r²SCAN single point, 15 runs (spin-polarised): from 7 s (28 atoms, 50 k-points, light settings) to 1.8 min (56 atoms, 144 k-points) on 16 vCPUs (AMD EPYC), summing to 6.9 min.", "r²SCAN relaxation, 4 runs (spin-polarised): from 17 s (14 atoms, 240 k-points, 5 steps) to 3.0 min (56 atoms, 64 k-points, 11 steps) on 16 vCPUs (AMD EPYC), summing to 5.7 min.", "r²SCAN single point with band energies, 2 runs (14 atoms, 180 k-points, spin-polarised): 17 s (bands at 34 k-points) and 20 s (bands at 107 k-points) on 16 vCPUs (AMD EPYC).", "Together these used 3.6 vCPU-hours."]}}